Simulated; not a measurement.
{"formula": "Sc3RuGa3Sn2", "space_group": "P-62m", "property": "orbital make-up of the electronic states", "method": {"name": "r²SCAN, with Löwdin's projections of the states", "program": "our DFT code", "known_error": "In our tests on 61 crystals, our DFT code and VASP agreed within 0.05 eV on a centre and 1 point on a share nine times in ten, but another choice of orbitals often changes a share by 10 to 60% of itself, and typically moves a centre by 0.1 eV, or by 0.3 for an early metal's d and 0.7 for a metal's p."}, "notes": ["Our DFT code projects the states on free atoms' orbitals, made orthogonal by Löwdin's method, and our own script averages over energy, so counts and shares are approximate.", "A shell's centre is the mean energy of the middle 80% of its filled states, over all its element's atoms, and its marks are the means around their 10% and 90% points. Its count includes its share of the bonds, so a formally empty shell has one too.", "Energies are from the Fermi level, and states are counted down to −12 eV, or −17 for Sc 3d, Ga 4s, Ga 4p, Sn 5s and Sn 5p. A shell may have gaps between its marks, so its centre is a mean and needn't be a level. Weight in a distant band can pull a mark far out, and the centre too.", "Densities of states are of both spins, and are converged to about 5%, except beside narrow peaks and in dips. Those at the Fermi level are averaged over about 0.1 eV, so beside a steep edge they take in its tail.", "The rest of the states lies in shells that aren't named, such as most elements' outer s, or in no orbital, as between the atoms. Most metals' empty p shells aren't projected on, so their neighbours' counts and shares take in part of that weight.", "The d shell of Sc is wide enough to take in part of the neighbours' states, so its weight in the filled states and at the Fermi level can be too high.", "These states are calculated without spin–orbit coupling, which would split Sn 5p."], "values": {"filled_shells": {"Sc 3d": {"electrons_per_atom": 1.8, "centre_eV": -1.93, "lower_mark_eV": -5.7, "upper_mark_eV": -0.4}, "Ru 4d": {"electrons_per_atom": 7.5, "centre_eV": -2.08, "lower_mark_eV": -4.0, "upper_mark_eV": -1.0}, "Ga 4s": {"electrons_per_atom": 1.1, "centre_eV": -6.8, "lower_mark_eV": -9.8, "upper_mark_eV": -2.2}, "Ga 4p": {"electrons_per_atom": 2.3, "centre_eV": -3.51, "lower_mark_eV": -8.2, "upper_mark_eV": -0.7}, "Sn 5s": {"electrons_per_atom": 1.3, "centre_eV": -7.99, "lower_mark_eV": -10.0, "upper_mark_eV": -3.9}, "Sn 5p": {"electrons_per_atom": 3.1, "centre_eV": -2.89, "lower_mark_eV": -6.6, "upper_mark_eV": -1.0}}, "states_at_the_fermi_level_per_eV_per_atom": 0.26, "mean_states_per_eV_per_atom_in_ranges_from_the_fermi_level": {"−1.5 to 0 eV": 0.59, "−0.3 to 0 eV": 0.26, "0 to 0.3 eV": 0.24, "0 to 1.5 eV": 0.55}, "shares_at_the_fermi_level_percent": {"Sc 3d": 60, "Ga 4p": 14, "Sn 5p": 11, "Ru 4d": 6, "Ga 4s": 4, "the rest": 5}, "states_at_the_fermi_level_per_eV_per_atom_of_its_element": {"Sc 3d": 0.47, "Ru 4d": 0.15, "Ga 4s": 0.028, "Ga 4p": 0.11, "Sn 5s": 0.005, "Sn 5p": 0.13}}, "structure": {"cell": {"a": 6.989, "c": 4.174}, "sites": [["Sc", "3f", 0.3849, 0, 0], ["Ru", "1a", 0, 0, 0], ["Ga", "3g", 0.7752, 0, 0.5], ["Sn", "2d", "1/3", "2/3", 0.5]], "relaxed_in": "r²SCAN", "starting_structure": "a calculated one from the Alexandria database"}, "ground_state": {"method": "r²SCAN", "program": "our DFT code", "energy_above_hull_meV_per_atom": 35, "magnetic_order": "none"}, "notes_on_the_results": {"notes": ["Within 1.5 eV of the Fermi level the density of states, per eV and atom and averaged over about 0.1 eV, is highest (1.12) at +1.45 eV. Within 1.5 eV of the Fermi level it is lowest (0.24) at +0.25 eV."]}, "run_times": {"this_property": ["Our DFT code, r²SCAN single point with density of states (9 atoms, 324 k-points, 1,936-point k-mesh for the density of states): 27 s on 16 vCPUs (AMD EPYC)."]}}